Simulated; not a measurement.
{"material": "amorphous Ge₃₃As₂₇Te₂₂Se₁₈", "family": "selector and phase-change alloys", "design": {"base": "Ge", "second": "Se", "second_percent": 18, "third": "Te", "third_percent": 22, "fourth": "As", "fourth_percent": 27}, "nominal_atomic_percent": {"As": 27.0, "Ge": 33.0, "Se": 18.0, "Te": 22.0}, "method": "One cell of this glass, which learned potentials quenched from the melt and DFT then relaxed. One cell's values scatter about the glass's. The melts were cooled under a load, which was chosen to bring six trial glasses near their measured densities. So fast a quench leaves more disorder than a real glass has, and the composition may really crystallise or unmix. VASP then calculated the cells in r²SCAN+rVV10 at one k-point, without spin. A cell counts as relaxed if no force is over 0.15 eV/Å. A learned potential proposes how the ions follow a strain or a field, and directions in which it slides are pinned. That can leave one cell's modulus a fifth too high. The moduli are Voigt's averages, an upper bound. Neighbours are counted within 0.4 Å of the sum of their covalent radii but not across four-membered rings, and their means are over the atoms. The mean bond length averages each kind of bond's median. The formation energy is from the elements' crystals and molecules, whose runs had their own cutoff and k-meshes, with no correction. The electrons' responses are plain r²SCAN's. The spectrum is of independent electrons on a finer mesh, with the empty bands raised by HSE06's shift. Tauc's line is fitted where α is 100,000 to 400,000 per cm. The index is at 1550 nm, from that spectrum alone. The index leaves out the defects' absorption, below the Tauc gap or under 0.25 eV in r²SCAN. A nearly gapless cell's index can be a fifth from the others'.", "check_against_measurements": {"summary": "Against measurements on chalcogenide films and glasses, this method's mean error, and its root-mean-square error in a change, were: density 3% low and 4% (32 cases, and 1 with no value); Young's modulus 14% low and 20% (32 cases); index 7% high and 11% (18 cases); dielectric constant κ 4% high and 24% (8 cases, and 2 with no value); Tauc gap 22% low and 29% (27 cases). Over amorphous materials of all sorts, they were 1% high and 2% for 50 bond lengths, and 1% high and 13% for 53 coordination numbers. Between like materials the Tauc gap did no better than predicting no change. There were too few cases to judge dielectric constant κ. No formation energy or thermal conductivity was compared.", "properties": {"density": {"bar": "met", "least_change_taken_as_resolved": "10%"}, "Young's modulus": {"bar": "missed, with an error in a change of 20%, against a bar of 13% and 44% for predicting no change", "least_change_taken_as_resolved": "22%"}, "refractive index": {"bar": "missed, with an error in a change of 11%, against a bar of 3.5% and 22% for predicting no change", "least_change_taken_as_resolved": "13%"}, "mean bond length": {"bar": "missed, with an error in a change of 2.7% among films, against a bar of 2% and 22% for predicting no change", "least_change_taken_as_resolved": "4%"}, "mean coordination number": {"bar": "missed, with an error in a change of 13% (15% among films), against a bar of 10% and 69% for predicting no change", "least_change_taken_as_resolved": "17%"}}, "failed": {"Tauc gap, between like materials": "an error in a change of 29%, against a bar of 9% and 24% for predicting no change"}}, "atoms_in_the_cell": {"As": 26, "Ge": 32, "Se": 18, "Te": 22}, "density_g_per_cm3": 5.127, "youngs_modulus_gpa": 31.011, "mean_coordination": 2.939, "mean_bond_length_angstrom": 2.539, "formation_energy_ev_per_atom": 0.002, "refractive_index": 4.031, "tauc_gap_ev": 0.734, "bulk_modulus_gpa": 21.905, "shear_modulus_gpa": 12.267, "electronic_dielectric_constant": 13.221, "hse06_gap_between_levels_at_gamma_ev": 0.775, "failures": ["It gave no ions' response. The learned potential, which proposes the ions' moves, kept sliding into other minima."], "structure_from_the_learned_potential": {"cubic_cell_side_angstrom": 14.041, "positions_angstrom": {"As": [[7.184, 1.728, 12.315], [8.47, 10.316, 6.031], [0.681, 9.528, 7.864], [12.384, 1.774, 10.296], [11.307, 6.565, 6.36], [4.456, 6.033, 10.381], [9.765, 7.836, 7.871], [3.599, 2.046, 3.936], [12.657, 11.623, 1.538], [1.12, 0.456, 12.933], [9.859, 4.536, 6.252], [2.33, 5.996, 11.589], [5.684, 11.417, 8.216], [2.447, 9.681, 9.616], [5.226, 2.871, 2.279], [5.997, 9.948, 6.199], [9.822, 3.905, 8.658], [12.62, 12.109, 11.504], [10.132, 7.304, 4.308], [2.816, 10.106, 4.241], [1.248, 9.822, 2.351], [13.317, 3.662, 11.528], [3.669, 3.956, 5.493], [10.338, 13.03, 11.108], [1.098, 8.007, 10.852], [11.461, 9.079, 3.225]], "Ge": [[12.437, 7.487, 10.698], [6.884, 9.136, 0.964], [6.071, 5.282, 13.85], [0.234, 2.673, 13.546], [0.745, 11.936, 7.369], [1.862, 8.593, 5.941], [13.597, 13.674, 9.799], [5.491, 0.864, 4.983], [3.985, 7.926, 8.899], [8.132, 11.811, 8.023], [2.931, 2.345, 7.218], [4.15, 10.535, 12.211], [1.05, 9.131, 13.027], [3.607, 2.426, 0.522], [7.116, 6.401, 3.322], [10.275, 12.299, 1.247], [8.286, 4.389, 0.723], [8.208, 11.866, 4.138], [9.568, 10.987, 9.95], [1.226, 4.317, 10.167], [6.462, 1.293, 8.946], [13.687, 8.132, 3.184], [12.178, 6.301, 13.477], [6.085, 4.073, 6.145], [11.006, 5.836, 2.56], [0.099, 3.074, 4.759], [13.124, 13.226, 13.695], [12.689, 12.863, 3.884], [9.175, 11.908, 13.01], [6.781, 12.576, 13.311], [12.599, 2.272, 1.296], [12.209, 3.343, 8.438]], "Se": [[13.319, 6.08, 1.788], [3.436, 7.021, 6.803], [8.753, 10.459, 2.22], [4.642, 0.507, 7.252], [13.927, 1.264, 2.985], [1.857, 4.031, 0.55], [6.841, 6.282, 5.795], [0.589, 6.857, 4.925], [0.903, 1.401, 6.452], [1.82, 11.341, 12.808], [5.938, 8.585, 3.146], [2.852, 2.644, 9.6], [12.602, 12.892, 7.706], [1.818, 13.097, 9.182], [6.485, 3.719, 8.432], [2.829, 0.194, 0.545], [11.286, 0.754, 14.003], [5.309, 11.059, 0.482]], "Te": [[8.681, 9.524, 11.936], [9.883, 13.79, 3.5], [2.496, 8.048, 0.851], [5.694, 12.584, 3.838], [11.586, 9.499, 8.952], [5.183, 12.908, 11.296], [9.478, 6.177, 9.925], [4.913, 3.261, 12.408], [8.603, 0.237, 7.537], [9.059, 3.522, 12.368], [12.421, 8.991, 13.145], [7.576, 2.439, 4.779], [9.621, 6.775, 0.498], [6.419, 8.921, 8.663], [11.666, 2.513, 6.009], [14.001, 5.234, 8.11], [4.68, 5.454, 2.208], [12.086, 10.454, 5.319], [1.826, 12.456, 4.999], [7.111, 0.684, 0.703], [5.622, 7.397, 12.324], [10.548, 3.279, 2.602]]}}, "structure_relaxed_by_dft": {"cubic_cell_side_angstrom": 14.016, "positions_angstrom": {"As": [[7.315, 1.672, 12.171], [8.367, 10.444, 5.997], [0.804, 9.605, 7.938], [12.234, 1.81, 10.3], [11.362, 6.523, 6.249], [4.478, 6.015, 10.424], [9.735, 7.809, 7.655], [3.585, 2.0, 3.961], [12.676, 11.703, 1.606], [1.127, 0.484, 12.875], [9.85, 4.521, 6.05], [2.32, 5.968, 11.606], [5.622, 11.372, 8.329], [2.672, 9.804, 9.613], [5.312, 2.714, 2.315], [5.902, 10.036, 6.157], [9.648, 3.894, 8.449], [12.567, 12.072, 11.485], [10.193, 7.288, 4.182], [2.872, 10.113, 4.215], [1.326, 9.798, 2.286], [13.276, 3.667, 11.517], [3.634, 3.932, 5.482], [10.243, 12.894, 11.267], [1.115, 7.935, 10.634], [11.525, 9.117, 3.181]], "Ge": [[12.321, 7.572, 10.919], [6.767, 9.097, 1.117], [6.102, 5.214, 13.83], [0.273, 2.698, 13.523], [0.749, 11.987, 7.377], [1.906, 8.618, 5.987], [13.457, 13.694, 9.791], [5.416, 0.785, 5.062], [4.036, 7.92, 8.934], [8.03, 11.898, 8.039], [2.866, 2.35, 7.226], [4.208, 10.557, 12.17], [1.084, 9.075, 12.872], [3.668, 2.341, 0.54], [7.121, 6.468, 3.28], [10.315, 12.66, 1.276], [8.357, 4.352, 0.664], [8.118, 11.888, 4.031], [9.426, 10.998, 9.925], [1.199, 4.329, 10.153], [6.24, 1.334, 9.083], [13.745, 8.086, 3.106], [11.869, 6.203, 12.986], [6.05, 4.068, 6.153], [11.124, 5.873, 2.413], [0.061, 3.119, 4.747], [13.156, 13.182, 13.694], [12.74, 12.803, 4.022], [9.418, 11.289, 13.157], [7.076, 12.352, 13.315], [12.654, 2.297, 1.326], [12.078, 3.397, 8.424]], "Se": [[13.416, 6.018, 1.823], [3.421, 6.965, 6.879], [8.635, 10.439, 2.181], [4.493, 0.444, 7.289], [13.959, 1.271, 3.01], [1.956, 3.987, 0.55], [6.912, 6.239, 5.78], [0.589, 6.938, 4.969], [0.844, 1.424, 6.453], [1.85, 11.321, 12.71], [5.691, 8.5, 3.243], [2.792, 2.621, 9.598], [12.532, 12.874, 7.672], [1.73, 13.196, 9.205], [6.279, 3.759, 8.472], [2.859, 0.128, 0.489], [11.301, 0.786, 0.017], [5.334, 11.086, 0.493]], "Te": [[8.156, 9.384, 11.521], [9.932, 13.768, 3.816], [2.601, 8.04, 0.759], [5.591, 12.634, 3.695], [11.425, 9.422, 9.022], [5.4, 12.906, 11.354], [9.265, 6.165, 9.654], [4.996, 3.217, 12.377], [8.55, 0.397, 7.973], [9.077, 3.579, 12.222], [12.445, 8.967, 13.275], [7.518, 2.338, 4.898], [9.597, 6.794, 0.385], [6.492, 8.89, 8.504], [11.628, 2.447, 5.996], [13.932, 5.249, 8.097], [4.744, 5.313, 2.246], [12.023, 10.365, 5.378], [1.778, 12.436, 4.933], [7.462, 0.712, 0.563], [5.511, 7.36, 12.436], [10.617, 3.344, 2.605]]}}, "run_times": ["melt and quench on a learned NEP in LAMMPS, and an anneal on PET-MAD-S 1.6, 6 runs (96 to 101 atoms): 998 to 1,071 s each on 4 vCPUs (AMD EPYC).", "r²SCAN+rVV10 relaxation in VASP, 6 runs (96 to 101 atoms): 280 to 1,519 s each on 16 vCPUs (AMD EPYC, Intel Xeon).", "r²SCAN response to a field in VASP, 3 runs (96 to 101 atoms): 1,655 to 2,919 s each on 16 vCPUs (AMD EPYC, Intel Xeon).", "r²SCAN+rVV10 force constants in VASP, 2 runs (96 to 101 atoms): 403 to 632 s each on 16 vCPUs (Intel Xeon).", "r²SCAN+rVV10 elastic constants in VASP, 6 runs (96 to 101 atoms): 603 to 1,256 s each on 16 vCPUs (AMD EPYC, Intel Xeon).", "HSE06 levels in VASP, 4 runs (96 to 101 atoms): 140 to 245 s each on 16 vCPUs (AMD EPYC, Intel Xeon).", "r²SCAN optical spectrum in VASP, 4 runs (96 to 101 atoms): 354 to 588 s each on 16 vCPUs (AMD EPYC, Intel Xeon).", "r²SCAN+rVV10 force constants in VASP, with no result: 306 s on 16 vCPUs (AMD EPYC).", "r²SCAN response to a field in VASP, with no result: 88 s on 16 vCPUs (AMD EPYC)."]}